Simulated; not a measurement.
{"formula": "Rh2Si", "space_group": "Pnma", "property": "relaxed structure and ground state", "method": {"name": "SCAN", "program": "VASP 6.6.1", "in_general": "The crystal is relaxed with density functional theory in VASP, a plane-wave PAW code, using SCAN, a meta-GGA functional, with spin. DFT starts from a learned potential's guess (PET-MAD or PET-OMat) where that lies near the starting structure, and from the starting structure too where the guess goes far. A few collinear magnetic orders are tried wherever a moment survives, and the relaxation keeps the starting symmetry unless such an order lowers it. All this is at 0 K, for perfectly ordered crystals, without zero-point energy, spin–orbit coupling, a Hubbard U or long-range dispersion forces. VASP gives the energies, forces and stresses, and our own optimiser moves the atoms and the cell, with the stress corrected for the finite cutoff."}, "structure": {"cell": {"a": 5.399, "b": 3.901, "c": 7.356}, "sites": [["Rh", "4c", 0.0264, 0.25, 0.1971], ["Rh", "4c", 0.1599, 0.25, 0.5699], ["Si", "4c", 0.2208, 0.25, 0.8944]], "relaxed_in": "SCAN", "starting_structure": "a calculated one from the Materials Project", "before_relaxation": {"space_group": "Pnma", "cell": {"a": 5.457, "b": 3.926, "c": 7.376}, "sites": [["Rh", "4c", 0.027, 0.25, 0.1964], ["Rh", "4c", 0.159, 0.25, 0.5699], ["Si", "4c", 0.2232, 0.25, 0.8937]]}}, "values": {"volume_Å3_per_atom": 12.91, "density_g_per_cm3": 10.03, "formation_energy_eV_per_atom": -0.812, "band_gap_eV": 0.0, "magnetic_order": "none"}, "notes_on_the_results": {"notes": ["Relaxed Rh₂Si: space group Pnma, 12 atoms in the primitive cell, 12.91 Å³ per atom, 10.03 g/cm³", "Neighbours: Rh1 has 5 Si (3 at 2.46 and 2 at 2.79 Å) and 8 Rh at 2.75 to 2.83 Å. Rh2 has 5 Si (4 at 2.39 to 2.43 and 1 at 3.04 Å) and 8 Rh at 2.75 to 2.83 Å. Si has 10 Rh (7 at 2.39 to 2.46 and 3 at 2.79 to 3.04 Å). The shortest Si–Si distance is 3.44 Å.", "Formation energy: −0.812 eV per atom, from fcc Rh (space group Fm-3m) and Si (space group Fd-3m).", "Magnetism: no moments. No lower state came from starting with parallel spins. The first, coarse run had moments, which died in the relaxation.", "Band gap (SCAN): none, so it is a metal. The density of states at the Fermi level, averaged over about 0.1 eV, is 0.69 per eV per atom."]}, "run_times": {"this_calculation": ["VASP, SCAN single point, 3 runs (12 atoms, light settings): from 2.4 min (36 k-points, spin-polarised) to 5.3 min (144 k-points, spin-polarised) on 4 vCPUs (Intel Xeon), summing to 10 min.", "VASP, SCAN single point (12 atoms, 320 k-points): 2.6 min on 16 vCPUs (AMD EPYC).", "The learned potential PET-OMat, finite-difference Hessian to precondition DFT's relaxation, 3 runs (12 atoms): 9 to 11 s each on 4 vCPUs (Intel Xeon), summing to 30 s.", "VASP, SCAN relaxation, 3 runs (12 atoms): from 9.8 min (320 k-points, 3 steps) to 16 min (120 k-points, spin-polarised, 5 steps) on 16 vCPUs (AMD EPYC), summing to 39 min.", "VASP, SCAN single point with band energies (12 atoms, 280 k-points, bands at 162 k-points): 9.3 min on 16 vCPUs (AMD EPYC).", "Together these used 14 vCPU-hours."]}}